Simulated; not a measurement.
{"formula": "PtTiF6", "space_group": "C2/m", "property": "relaxed structure and formation energy", "method": {"name": "r²SCAN+rVV10", "program": "dft", "known_error": "On layered crystals in our tests, it missed measured formation enthalpies by 0.08 eV per atom and volumes by 1.9% on average; but in 131 F-rich crystals, r²SCAN+rVV10, mostly without a U, made every volume smaller than the measured one, by 6% on average. Its competing phases and elements may have used any of our builds. Put on one zero, their energies agreed within 0.13 meV per atom in nine of ten, but about one magnetic run in fifty ended in another state."}, "notes": ["The values with spin–orbit coupling rest on a further run, with no atom moved. All the others leave it out.", "The hull is built from a list of measured and predicted phases of these elements, in the same method. Most of those were relaxed by a learned potential and then loosely by DFT, which in a few left the potential's cell as it was.", "In our tests the cohesive energies of 22 transition metals missed by 0.4 eV per atom on average, and a compound carries its elements' errors in proportion.", "A label such as F1 counts that element's sites, in the structure's order.", "The formation energy is relative to fcc Pt, ω-Ti (lower in r²SCAN+rVV10 than its usual form) and F₂ molecules.", "Our list of phases has no other structure of this formula, so none was compared.", "In our tests on compounds of Rh, Ir, Pd, Pt or Au with oxygen or a halogen, the gap in r²SCAN+rVV10 was typically 30 to 50% narrower than HSE06's, which may itself be too wide.", "With spin–orbit coupling a gap in r²SCAN+rVV10 is usually too narrow, so it needn't be nearer the real one than the gap without."], "values": {"formation_energy_eV_per_atom": -2.647, "energy_above_hull_meV_per_atom": 94, "cohesive_energy_eV_per_atom": 4.69, "band_gap_eV": 1.76, "gap_is_direct": false, "least_direct_gap_eV": 1.82, "density_g_per_cm3": 5.55, "volume_Å3_per_atom": 13.35, "magnetic_order": "none", "formation_energy_with_spin_orbit_eV_per_atom": -2.648, "band_gap_with_spin_orbit_eV": 1.5, "least_direct_gap_with_spin_orbit_eV": 1.59, "dimensions_of_bonding": 2, "is_polar": false, "nearest_neighbours_Å": {"Ti–F": 1.79, "Pt–F": 1.98}, "neighbours": {"Pt": "4 F at 1.98 Å [PtF₄ square]", "Ti": "6 F (2 at 1.79 and 4 at 1.93 Å) [TiF₆ octahedron]", "F1": "1 Ti at 1.79 Å", "F2": "1 Ti at 1.93 Å and 1 Pt at 1.98 Å (Ti–F–Pt 135°)"}, "shortest_distances_of_other_pairs_Å": {"Pt–Ti": 3.61}, "lowest_mixture_of_other_formulas": [{"formula": "TiF4", "space_group": "P-42_1m", "share_of_atoms": 0.625, "formation_energy_eV_per_atom": -3.656, "structure_is_from": "our own calculations"}, {"formula": "PtF4", "space_group": "Fdd2", "share_of_atoms": 0.312, "formation_energy_eV_per_atom": -1.458, "structure_is_from": "the Materials Project"}, {"formula": "Pt", "share_of_atoms": 0.062}], "energy_above_that_mixture_meV_per_atom": 94}, "structure": {"cell": {"a": 8.783, "b": 5.49, "c": 4.705, "beta": 109.68}, "sites": [["Pt", "2a", 0, 0, 0], ["Ti", "2d", 0, 0.5, 0.5], ["F", "4i", 0.3175, 0, 0.5903], ["F", "8j", 0.0895, 0.2514, 0.7993]], "relaxed_in": "r²SCAN+rVV10", "before_relaxation": {"source": "a calculated one from the Alexandria database", "space_group": "P-1", "cell": {"a": 4.876, "b": 5.446, "c": 5.561, "alpha": 61.34, "beta": 89.57, "gamma": 71.13}, "sites": [["Pt", "1a", 0, 0, 0], ["Ti", "1f", 0.5, 0, 0.5], ["F", "2i", 0.1981, 0.1648, 0.6729], ["F", "2i", 0.2004, 0.157, 0.177], ["F", "2i", 0.4382, 0.6495, 0.671]]}}, "notes_on_the_results": {"notes": ["DFT reaches this structure both by itself and after a learned potential has taken the relaxation's first steps. No distortion of lower symmetry was looked for, except any that an order of spins or orbitals brings, so the crystal may be unstable against one.", "The crystal's relaxation began in space group P-1 with 8 atoms in the primitive cell, and ended within 0.03 Å of the higher symmetry of space group C2/m.", "Through its 4 F, Pt shares corners with 4 Ti. Through its 6 F, Ti shares corners with 4 Pt.", "The strongest bonds, judged by their lengths, form layers, and the shortest contact between those is F–F at 2.82 Å.", "No moments survive from a start with parallel spins.", "The band gap is indirect, from the zone-boundary point k = (0, 0, 0.5) to a point near k = (0, 0.5, 0.5). The least direct gap lies at a point near k = (0, 0.47, 0.5). Here k is in the reciprocal axes of the conventional cell."]}, "run_times": {"relaxation_and_ground_state": ["The learned potential PET-MAD, first guess at the structure, which DFT may not use (8 atoms): 12 s on 4 vCPUs (Intel Xeon).", "r²SCAN+rVV10 single point, 3 runs (8 atoms): from 8 s (64 k-points) to 15 s (80 k-points, spin-polarised) on 4 vCPUs (AMD EPYC), summing to 35 s.", "r²SCAN+rVV10 relaxation, 3 runs (8 atoms): from 7 s (64 k-points, 5 steps) to 11 s (80 k-points, 9 steps) on 16 vCPUs (AMD EPYC), summing to 28 s.", "r²SCAN+rVV10 relaxation (8 atoms, 48 k-points, 8 steps): 12 s on 4 vCPUs (AMD EPYC).", "r²SCAN+rVV10 single point with band energies (8 atoms, 100 k-points, bands at 261 k-points): 6 s on 16 vCPUs (AMD EPYC).", "r²SCAN+rVV10 single point with band energies (8 atoms, 100 k-points, bands at 23 k-points): 8 s on 4 vCPUs (AMD EPYC).", "r²SCAN+rVV10+SOC single point with band energies, 2 runs (8 atoms, 64 k-points): 7 s (bands at 14 k-points) and 10 s (with a search for the band edges over many further k-points) on 16 vCPUs (AMD EPYC).", "Together these used 18 vCPU-minutes."]}}